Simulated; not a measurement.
{"formula": "Y2Pd9Sb3", "space_group": "C2/c", "property": "relaxed structure and formation energy", "method": {"name": "r²SCAN", "program": "dft", "known_error": "On compounds other than oxides and halides in our tests, it missed measured formation enthalpies by 0.06 eV per atom and volumes by 1.6% on average. Its competing phases and elements may have used any of our builds. Put on one zero, their energies agreed within 0.13 meV per atom in nine of ten, but about one magnetic run in fifty ended in another state."}, "notes": ["A learned potential took the relaxation's first steps, and DFT finished it. No distortion of lower symmetry was looked for, except any that an order of spins or orbitals brings, so the crystal may be unstable against one.", "The values with spin–orbit coupling rest on a further run, with no atom moved. All the others leave it out.", "The hull is built from a list of measured and predicted phases of these elements, in the same method. Most of those were relaxed by a learned potential and then loosely by DFT, which in a few left the potential's cell as it was.", "In our tests the cohesive energies of 22 transition metals missed by 0.4 eV per atom on average, and a compound carries its elements' errors in proportion.", "The states at the Fermi level are averaged over about 0.1 eV.", "A label such as Pd1 counts that element's sites, in the structure's order.", "The formation energy is relative to hcp Y (ferromagnetic in r²SCAN, unlike the real metal; the moments lower that metal by about 40 meV per Y atom), fcc Pd (ferromagnetic in r²SCAN, unlike the real metal; the moments lower that metal by about 10 meV per Pd atom) and rhombohedral Sb."], "structure": {"cell": {"a": 13.784, "b": 7.994, "c": 10.311, "beta": 116.19}, "sites": [["Y", "8f", 0.1712, 0.0871, 0.2496], ["Pd", "4e", 0, 0.377, 0.25], ["Pd", "8f", 0.0559, 0.0774, 0.9155], ["Pd", "8f", 0.1009, 0.3238, 0.7465], ["Pd", "8f", 0.1059, 0.4124, 0.0605], ["Pd", "8f", 0.2265, 0.4126, 0.4244], ["Sb", "4c", 0.25, 0.25, 0], ["Sb", "8f", 0.085, 0.2366, 0.4991]], "relaxed_in": "r²SCAN", "before_relaxation": {"source": "a calculated one from the Alexandria database", "space_group": "C2/c", "cell": {"a": 13.887, "b": 8.03, "c": 10.418, "beta": 116.04}, "sites": [["Y", "8f", 0.1707, 0.0864, 0.2496], ["Pd", "4e", 0, 0.3745, 0.25], ["Pd", "8f", 0.0558, 0.0766, 0.9156], ["Pd", "8f", 0.1013, 0.3231, 0.7475], ["Pd", "8f", 0.1071, 0.4121, 0.0629], ["Pd", "8f", 0.2267, 0.4122, 0.4239], ["Sb", "4c", 0.25, 0.25, 0], ["Sb", "8f", 0.0851, 0.238, 0.5001]]}}, "values": {"formation_energy_eV_per_atom": -0.735, "energy_above_hull_meV_per_atom": 15, "cohesive_energy_eV_per_atom": 4.5, "band_gap_eV": 0.0, "states_at_fermi_level_per_eV_per_atom": 0.38, "unenhanced_sommerfeld_coefficient_mJ_per_K2_per_mol_of_atoms": 0.9, "density_g_per_cm3": 9.78, "volume_Å3_per_atom": 18.21, "magnetic_order": "none", "formation_energy_with_spin_orbit_eV_per_atom": -0.728, "band_gap_with_spin_orbit_eV": 0.0, "states_at_fermi_level_with_spin_orbit_per_eV_per_atom": 0.38, "dimensions_of_bonding": 3, "is_polar": false, "nearest_neighbours_Å": {"Pd–Sb": 2.56, "Y–Pd": 3.02}, "neighbours": {"Y": "11 Pd at 3.02 to 3.42 Å and 6 Sb at 3.46 to 3.55 Å", "Pd1": "2 Sb at 2.56 Å, 6 Pd (2 at 2.78, 2 at 2.85 and 2 at 2.92 Å) and 2 Y at 3.31 Å", "Pd2 and Pd5": "3 Sb at 2.63 to 2.79 Å, 6 Pd at 2.83 to 3.37 Å and 3 Y at 3.02 to 3.12 Å", "Pd3": "2 Sb at 2.56 and 2.58 Å, 8 Pd (6 at 2.78 to 2.87 and 2 at 3.27 to 3.28 Å) and 2 Y at 3.20 and 3.42 Å", "Pd4": "3 Sb (1 at 2.67, 1 at 2.80 and 1 at 2.86 Å), 9 Pd at 2.87 to 3.37 Å and 2 Y at 3.13 and 3.15 Å", "Sb1 and Sb2": "8 Pd at 2.56 to 2.86 Å and 4 Y at 3.46 to 3.55 Å"}, "lowest_mixture_of_other_formulas": [{"formula": "Y3Pd13Sb2", "space_group": "P4/mmm", "share_of_atoms": 0.44, "formation_energy_eV_per_atom": -0.755, "structure_is_from": "our own calculations"}, {"formula": "Pd8Sb3", "space_group": "R-3c", "share_of_atoms": 0.351, "formation_energy_eV_per_atom": -0.45, "structure_is_from": "the Materials Project"}, {"formula": "YPdSb", "space_group": "F-43m", "share_of_atoms": 0.209, "formation_energy_eV_per_atom": -1.244, "structure_is_from": "the Materials Project"}], "energy_above_that_mixture_meV_per_atom": 15}, "notes_on_the_results": {"notes": ["Another structure of this formula, one built by analogy in space group Cmcm, lies 5 meV per atom below the crystal, which counts as a tie, and has nearly the same volume.", "No lower state came from starting with parallel spins."]}, "run_times": {"relaxation_and_ground_state": ["The learned potential PET-MAD, first guess at the structure, which DFT may not use (28 atoms): 15 s on 4 vCPUs (AMD EPYC).", "r²SCAN single point, 5 runs (28 atoms): from 15 s (18 k-points, spin-polarised) to 64 s (192 k-points) on 16 vCPUs (Intel Xeon), summing to 3.1 min.", "r²SCAN relaxation (28 atoms, 72 k-points, 5 steps): 42 s on 16 vCPUs (Intel Xeon).", "r²SCAN single point with band energies (28 atoms, 96 k-points, bands at 138 k-points): 2.7 min on 16 vCPUs (Intel Xeon).", "r²SCAN single point with density of states (28 atoms, 45 k-points, 360-point k-mesh for the density of states): 72 s on 16 vCPUs (Intel Xeon).", "r²SCAN+SOC single point with density of states (28 atoms, 45 k-points, 360-point k-mesh for the density of states): 2.5 min on 16 vCPUs (Intel Xeon).", "Together these used 2.7 vCPU-hours."]}}